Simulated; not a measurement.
{"formula": "Cs2NiFe(CN)6", "space_group": "Fm-3m", "property": "lattice thermal conductivity", "of": {"temperature_K": 600}, "method": {"name": "the phonons' Boltzmann equation with three-phonon, four-phonon and isotope scattering but none by spins, and wave-like tunnelling between branches, on forces from r²SCAN", "program": "The DFT code, phono3py 4.13 and FourPhonon 1.3, with our own scripts for the force constants", "known_error": "In our tests near 300 K, some in PBEsol, crystals that were too anharmonic for this method or had imaginary modes came out at 0.3 to 4 times the measured value."}, "notes": ["The crystal is taken as perfectly ordered, and any mixing of its elements on one kind of site, as in a solid solution, would usually lower the conductivity, and greatly if their masses differ widely.", "The forces are those of the ferromagnetic state that was calculated, at 0 K. Heat that the spins carry is left out, and so is their scattering of phonons. That scattering would lower the lattice's part, above all where the spins are disordered. In our test at 300 K, MnF₂, MnO and MnTe, and NiO and Fe₂O₃ with a U, came out at 0.7 to 1.4 times their measured conductivities, but Cr₂O₃ at 3.4 times.", "Wavevectors q are in the reciprocal axes of the conventional cell.", "The remaining notes are on the crystal's structure and ground state.", "r²SCAN can choose the wrong magnetic order, or give one to a crystal that really has none."], "caution": "Some of these results are doubtful; see the notes after them.", "structure": {"cell": {"a": 10.213}, "sites": [["Cs", "8c", 0.25, 0.25, 0.25], ["Ni", "4a", 0, 0, 0], ["Fe", "4b", 0.5, 0.5, 0.5], ["C", "24e", 0.3157, 0, 0], ["N", "24e", 0.2013, 0, 0]], "relaxed_in": "r²SCAN", "starting_structure": "a calculated one from the Materials Project"}, "values": {"conductivity_W_per_m_K": null}, "ground_state": {"method": "r²SCAN", "program": "dft", "energy_above_hull_meV_per_atom": 12, "magnetic_order": "ferromagnetic", "kind_of_order_is_decided_in_this_method": false}, "notes_on_the_results": {"notes": ["The conductivity isn't settled, since the calculation gives its phonons a mean width of 18.4% of their frequencies, counting none as over 100%, which is too wide for the method, whose limit is 8%. That width may be the method's error, since the crystal has stiff bonds, with phonons up to 2192 cm⁻¹, and where such bonds swing, as in a molecular ion, this method can overstate four-phonon scattering. Without four-phonon scattering, whose calculated rates are unsure once they are so high, the mean width would be 4.2%. The fitted force constants give no imaginary phonon.", "The solution itself came to 1.06 W/(m K), as a mean over directions. That and the figures below may be far off, and count as no values. In our tests, crystals that were too anharmonic mostly came out at 0.4 to 0.9 times their measured conductivities, but CuI at 4 times. The force constants were fitted to the forces in 40 randomly displaced supercells, with Born charges found by perturbation theory with PBEsol+U, on the crystal as relaxed in that, with a U of 3.5 eV on Fe and 6.2 eV on Ni.", "The heat capacity is 2.10 MJ/(m³ K). In displacements as large as classical thermal motion's, the cubic forces are 22% of the harmonic ones. The strongest bonds set that figure, which says little of a loosely held atom. Over all the modes, most of which carry little heat, the phonons' widths are on average 18.4% of their frequencies, and would be 4.2% without four-phonon scattering. Four-phonon collisions make 47% of the scattering of those that carry the heat.", "Half of the heat is carried by phonons below 99 cm⁻¹, and nine tenths below 190, in a spectrum that reaches 2192 and whose widest gap runs from 617 to 2126. Half is carried by free paths of over 1.2 nm, in modes that hold 3.9% of the heat capacity. Half is carried by phonons that are faster than 3.2 km/s, and half by those that live longer than 0.37 ps. These medians follow whichever modes still carry the heat, so more scattering can raise them.", "By frequency, in steps of 25 cm⁻¹ from zero, the shares of the heat are 12, 15, 10, 14, 14, 9, 10, 8, 3 and 3%, with 2% above 250. By branch, counted from the lowest at each wavevector, the first 6 carry 11, 9, 6, 0, 0 and 1%, and the other 42 together 73%.", "These are the 8 modes with the largest shares of the heat on this mesh of 343 wavevectors, each with its number of equivalent wavevectors, its frequency, speed and lifetime, and their joint share: branch 3 at q = (1/7, 1/7, 1/7), ×8, 34 cm⁻¹, 3.2 km/s, 3.7 ps, 5.2%; branch 12 at q = (3/7, 1/7, 1/7), ×24, 125 cm⁻¹, 5.7 km/s, 0.55 ps, 4.5%; branch 2 at q = (1/7, 1/7, 1/7), ×8, 24 cm⁻¹, 2.3 km/s, 5.9 ps, 4.3%; branch 1 at q = (1/7, 1/7, 1/7), ×8, 24 cm⁻¹, 2.3 km/s, 5.9 ps, 4.3%; branch 10 at q = (6/7, 2/7, 0), ×24, 103 cm⁻¹, 5.4 km/s, 0.40 ps, 2.9%; branch 12 at q = (5/7, 3/7, 1/7), ×48, 134 cm⁻¹, 5.2 km/s, 0.20 ps, 2.7%; branch 13 at q = (5/7, 3/7, 1/7), ×48, 161 cm⁻¹, 3.9 km/s, 0.33 ps, 2.5%; branch 7 at q = (3/7, 3/7, 1/7), ×24, 69 cm⁻¹, 4.2 km/s, 0.52 ps, 2.4%. The modes nearest Γ also stand for the longer waves that the mesh misses, so their shares, and those of the lowest frequencies, depend on the mesh. The four-phonon rates are sampled at random, so the lifetime and share of a mode that is scattered mostly that way can be far off.", "It would be 65% higher without four-phonon scattering, the same with one isotope of each element, and the same by relaxation times, which treat every collision as resisting the flow. Tunnelling between modes gives 55% of it, or 0.58 W/(m K), which is left out of the shares of the heat above. Our own correction for the longest sound waves, which phono3py's mesh samples poorly, gives 3% of the conductivity. In grains of 100 nm, whose walls scatter every phonon, it is 1.04 W/(m K), or 98% as much. That includes 0.58 W/(m K) of tunnelling, which was calculated again with the walls' scattering added to the modes' widths. Of the heat in those grains, tunnelling aside, half is carried below 100 cm⁻¹ and nine tenths below 192, and the lowest three branches carry 24%. Tunnelling isn't calculated again for the mean values without four-phonon scattering and with one isotope of each element, but is held at 0.58 W/(m K).", "By the fitted force constants, the lowest optical mode at Γ is 46 cm⁻¹, with 100% of its kinetic energy on Cs; and the lowest mode of the waves that double the cell, at X, is 38 cm⁻¹, moving the atoms mostly across the wavevector, with 99% of its kinetic energy on Cs. Under 40 cm⁻¹ the fit can be off by tens of cm⁻¹, and can hide a weak instability. A mode can be low because its atoms are heavy, so these shares needn't show which atom is held most loosely.", "At 600 K its phonons are strongly damped. Heat then also shifts their frequencies, which is left out, and can change the value by a third or more. The widths and the four-phonon share may be too high, and the conductivity too low, since the crystal has stiff bonds, with phonons up to 2192 cm⁻¹, and where such bonds swing, as in a molecular ion, this method can overstate four-phonon scattering.", "A separate calculation of its harmonic spectrum, by frozen waves, found no imaginary mode at its own wavevectors.", "The remaining notes are on the crystal's structure and ground state.", "The magnetic order is undecided, since the lowest states are too close to rank with confidence. The spins lie 7.2 Å or more apart and hardly couple, so they would be paramagnetic at all but the lowest temperatures.", "The gap depends on the order: in r²SCAN and on the same k-points, another state, with opposed spins and no net moment, has a gap that is 0.09 eV wider.", "Without a U, the gap in r²SCAN of a compound with moments on an open d shell can be several times too narrow."]}, "run_times": {"this_property": ["Drawing of randomly displaced supercells: 1 s on 4 vCPUs (AMD EPYC).", "r²SCAN single point, 44 runs (spin-polarised): from 8 s (48 atoms, 4 k-points) to 35 s (80 atoms, 9 k-points) on 16 vCPUs, summing to 11 min.", "PBEsol+U single point, 2 runs (16 atoms, spin-polarised): 9 s (5×5×5 k-mesh) and 10 s (4×4×4 k-mesh) on 4 vCPUs (AMD EPYC).", "PBEsol+U relaxation (16 atoms, 4×4×4 k-mesh, spin-polarised, 5 steps): 17 s on 4 vCPUs (AMD EPYC).", "PBEsol+U single point with band energies, 2 runs (16 atoms, 5×5×5 k-mesh, spin-polarised): 12 s (bands at 3 k-points) and 17 s (bands at 22 k-points) on 4 vCPUs (AMD EPYC).", "PBEsol+U DFPT permittivity and Born charges with their ground state (16 atoms, 4×4×4 k-mesh, further k-points of its own for the field's response, spin-polarised): 21 s on 16 vCPUs (AMD EPYC).", "phono3py and FourPhonon, phonon Boltzmann transport with three-phonon scattering and randomly sampled four-phonon processes, after a fit of force constants to given forces (16 atoms, 343 three-phonon q-points): 49 s on 16 vCPUs (AMD EPYC).", "Together these used 3.2 vCPU-hours."]}}